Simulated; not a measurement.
{"material": "amorphous SiO₂/largely crystalline HfO₂ with an oxide layer of 75% Zr and 25% Mg", "family": "dipole layers between amorphous silica and largely crystalline hafnia", "design": {"dopant": "Mg", "codopant": "Zr", "share": 75}, "added_cations_1e14_per_cm2": {"Mg": 1.81, "Zr": 5.44}, "method": "Learned potentials made this structure. NEP89 quenched the two films, and PET-MAD relaxed them, and then, with every mass set to 25 u, melted the middle of the stack at 5000 K, held it at 3200 K for 4.5 ps, cooled it to 1400 K in 9 ps and then to 100 K, and relaxed it. r²SCAN at 500 eV (PAW, Γ point, dipole correction) then relaxed it for up to 12 steps, towards 0.12 eV/Å. Atoms tagged 0 stayed where the potentials put them, and those tagged 2 moved as one body. The undoped stacks' and crystalline oxides' values were calculated beforehand in the DFT code, with the same PAW files. A threshold shift is the vacuum step of a blank, which is the same stack with a layer of HfO₂, less this stack's.", "check_against_measurements": "This method missed its check: for six elements, differences between mean shifts were 0.32 V off, where 0.25 was allowed and predicting no change gives 0.44. That supports a large change's direction, and not its size. The other quantities are unchecked. No measured shift was compared for Zr.", "limits": "There is no silicon channel, gate metal or fixed charge, and the layer was put at the interface by hand. The potentials have no explicit long-range electrostatics. PET-MAD's energies favour large dipoles more than r²SCAN's do, so it probably exaggerates differences between layers. The slab's free faces can set its gap. The melt's height is fixed by an assumed volume for each oxide, which the added thickness mostly repeats.", "note": "This is one small glass. Its step scatters from glass to glass by 0.6 to 1.2 V, depending on the layer, so only the mean of many is a prediction. A state's shares are as the DFT code divides it among the atoms, and another division would give other shares.", "zero_of_the_shifts": "The blank only adds HfO₂ to HfO₂, which should shift nothing, yet its vacuum step lies 0.26 ± 0.05 V from that of the stack with no layer, for an unknown cause. So the zero of these shifts is unsure by about that much, and those from the blank were mostly more negative than the measured ones. This layer's mean shift is negative from the blank and positive from the stack with no layer, so the calculation doesn't show which way it moves a threshold.", "threshold_shift_of_all_cells_V": {"mean": -0.092, "standard_error": 0.061, "cells": 128, "mean_from_the_stack_with_no_layer": 0.173}, "r2SCAN": {"vacuum_step_hafnia_less_silica_eV": -2.184, "slab_gap_eV": 4.063, "highest_filled_state_shares": {"Si": 0.04, "O": 0.94, "Hf": 0.0, "Zr": 0.01, "Mg": 0.0}, "lowest_empty_state_shares": {"Si": 0.0, "O": 0.4, "Hf": 0.59, "Zr": 0.01, "Mg": 0.0}, "threshold_shift_V": 0.252, "largest_force_left_eV_per_angstrom": 0.109, "dopants": {"Mg": {"effective_coordination_number": 4.92, "oxygen_bond_angstrom": 2.04, "share_of_its_oxygens_on_Si": 0.4, "share_of_its_oxygens_on_Hf": 0.4}, "Zr": {"effective_coordination_number": 4.97, "oxygen_bond_angstrom": 2.05, "share_of_its_oxygens_on_Si": 0.41, "share_of_its_oxygens_on_Hf": 0.55}}, "Si_O_Si_bridges": 41, "oxygens_on_one_Si": 14, "O_O_bonds": 0}, "structure_from_the_learned_potentials": {"cell_angstrom": [10.5, 10.5, 29.0], "elements": "Si O O O O Si Si O O O Si O Si O O Si Si O Si Si O O O O O O O Si O O Si O O O O O O O Si O Si Si O O Si O Si O O O O Si O O O O Si O O O Si O O Si O O Si O O Si Si Si O Hf Hf O O O O O O O O Hf O Hf O O O O O Hf O Hf O Hf O O O O O Hf Hf O O Hf Hf O O O O O Hf Hf O O O O Hf Hf O O O O Hf Hf O O O O Hf Hf O O Hf Hf O Hf Hf O O O Hf O O O Zr O O Zr O O Zr O Zr O Zr O O Mg O O Zr Mg O O", "tags": "0000010110110111001010101011001011000011011001010110110111100001101001002212221211111122212121211221211122121112221111221221121112222221122122111111111111111111111111", "positions_angstrom": [[2.89, 8.423, 5.825], [7.888, 6.806, 6.173], [8.286, 2.009, 7.152], [9.665, 8.575, 5.677], [4.387, 8.602, 5.25], [10.063, 0.531, 12.847], [6.776, 9.222, 8.707], [4.528, 3.977, 9.623], [9.37, 4.733, 12.161], [8.072, 8.752, 7.843], [2.042, 0.06, 14.71], [9.081, 6.899, 10.643], [1.938, 3.24, 6.892], [6.863, 10.282, 9.875], [0.139, 8.715, 18.146], [7.946, 6.412, 9.526], [1.843, 8.073, 8.366], [3.144, 2.26, 6.413], [4.141, 5.149, 10.667], [1.388, 6.0, 6.367], [5.454, 1.722, 10.62], [4.971, 0.527, 5.66], [3.55, 0.363, 14.198], [1.742, 9.541, 5.468], [7.15, 5.303, 10.39], [8.966, 5.626, 8.362], [6.832, 7.638, 9.389], [8.8, 3.165, 12.191], [0.643, 9.047, 7.825], [0.4, 2.81, 6.588], [10.222, 1.662, 10.238], [2.182, 4.626, 6.129], [4.476, 9.489, 10.66], [9.539, 2.077, 13.133], [7.006, 9.18, 5.415], [5.868, 2.868, 6.104], [1.496, 6.551, 7.898], [10.315, 5.756, 6.069], [9.048, 6.36, 15.056], [4.147, 6.713, 10.154], [8.16, 8.385, 6.248], [5.664, 0.116, 10.974], [6.289, 9.224, 15.021], [10.125, 0.452, 6.197], [8.85, 5.644, 6.738], [1.015, 2.56, 10.644], [0.329, 9.528, 6.287], [2.189, 8.328, 9.921], [4.987, 1.571, 8.164], [0.339, 5.03, 10.047], [0.65, 6.7, 12.219], [9.874, 1.693, 7.169], [10.226, 0.378, 11.214], [6.211, 10.393, 12.475], [2.157, 7.042, 5.39], [4.975, 5.125, 12.029], [3.562, 8.104, 10.822], [2.612, 4.664, 10.95], [6.175, 7.479, 12.511], [5.635, 9.435, 7.58], [4.702, 1.822, 6.571], [6.578, 3.609, 8.466], [3.113, 8.473, 7.442], [10.195, 5.873, 11.258], [9.056, 9.892, 13.354], [1.97, 3.516, 8.477], [1.539, 3.947, 9.986], [10.328, 1.296, 8.654], [8.047, 4.34, 6.274], [5.443, 2.704, 9.28], [7.188, 3.207, 6.996], [5.518, 9.542, 5.966], [3.498, 2.132, 21.923], [10.497, 0.661, 23.316], [1.74, 7.403, 18.57], [6.993, 2.131, 21.927], [5.242, 4.619, 23.692], [5.248, 7.06, 23.743], [5.272, 8.768, 20.088], [5.249, 9.868, 23.689], [5.147, 0.776, 19.585], [7.008, 8.507, 18.16], [5.044, 6.529, 16.452], [3.563, 10.044, 19.644], [6.018, 5.306, 14.257], [0.022, 4.824, 19.595], [10.494, 4.659, 21.735], [10.492, 7.383, 21.93], [0.002, 9.91, 21.731], [8.788, 0.764, 20.017], [1.75, 9.865, 23.686], [5.315, 0.434, 15.064], [3.494, 4.66, 21.737], [3.389, 4.594, 19.608], [10.495, 2.134, 21.929], [6.946, 4.745, 19.652], [8.8, 8.78, 19.995], [3.495, 7.38, 21.933], [8.743, 4.619, 23.691], [8.54, 5.985, 19.357], [7.0, 7.378, 21.924], [1.602, 2.16, 17.571], [8.92, 7.594, 18.202], [0.161, 6.168, 17.954], [1.749, 1.807, 23.739], [3.498, 0.661, 23.314], [3.681, 4.964, 16.175], [8.741, 7.063, 23.75], [7.158, 0.95, 18.069], [1.776, 0.932, 16.066], [8.79, 3.536, 20.112], [3.501, 9.905, 21.732], [6.996, 5.913, 23.319], [8.744, 3.249, 22.218], [5.251, 3.5, 20.051], [1.745, 8.798, 20.125], [7.116, 3.52, 18.045], [10.317, 1.01, 17.983], [6.994, 0.663, 23.318], [8.745, 8.499, 22.215], [4.678, 0.757, 16.883], [1.743, 4.615, 23.691], [8.749, 9.872, 23.683], [5.363, 5.951, 19.337], [5.377, 2.201, 18.04], [1.745, 8.496, 22.215], [1.826, 8.938, 14.866], [1.988, 0.723, 19.175], [10.372, 3.518, 17.959], [5.243, 1.812, 23.745], [5.244, 3.251, 22.217], [5.248, 8.497, 22.216], [1.739, 7.058, 23.745], [6.996, 9.909, 21.734], [10.49, 5.911, 23.321], [6.996, 10.048, 19.59], [3.077, 5.998, 14.534], [1.746, 3.249, 22.215], [3.492, 5.911, 23.322], [1.71, 6.054, 20.028], [8.743, 1.812, 23.745], [6.996, 4.656, 21.736], [0.08, 10.194, 19.56], [1.643, 3.536, 20.039], [3.238, 7.782, 12.4], [3.457, 3.035, 18.262], [5.198, 7.512, 18.065], [5.146, 3.605, 16.287], [1.927, 3.86, 16.295], [7.041, 5.626, 12.357], [8.572, 7.286, 16.283], [0.193, 6.32, 15.01], [7.306, 8.866, 13.415], [8.893, 2.558, 10.668], [6.885, 3.795, 15.082], [8.356, 6.885, 13.689], [1.679, 7.255, 13.821], [3.434, 8.592, 18.155], [7.392, 3.549, 12.914], [4.611, 6.562, 13.39], [6.669, 1.838, 14.963], [8.739, 4.769, 15.472], [8.746, 2.133, 18.553], [0.202, 4.779, 16.381], [1.004, 0.482, 13.54], [3.069, 5.847, 17.946]]}, "structure_after_r2SCAN": {"cell_angstrom": [10.5, 10.5, 29.0], "elements": "Si O O O O Si Si O O O Si O Si O O Si Si O Si Si O O O O O O O Si O O Si O O O O O O O Si O Si Si O O Si O Si O O O O Si O O O O Si O O O Si O O Si O O Si O O Si Si Si O Hf Hf O O O O O O O O Hf O Hf O O O O O Hf O Hf O Hf O O O O O Hf Hf O O Hf Hf O O O O O Hf Hf O O O O Hf Hf O O O O Hf Hf O O O O Hf Hf O O Hf Hf O Hf Hf O O O Hf O O O Zr O O Zr O O Zr O Zr O Zr O O Mg O O Zr Mg O O", "tags": "0000010110110111001010101011001011000011011001010110110111100001101001002212221211111122212121211221211122121112221111221221121112222221122122111111111111111111111111", "positions_angstrom": [[2.89, 8.423, 5.825], [7.888, 6.806, 6.173], [8.286, 2.009, 7.152], [9.665, 8.575, 5.677], [4.387, 8.602, 5.25], [10.074, 0.552, 12.797], [6.776, 9.222, 8.707], [4.513, 3.967, 9.613], [9.424, 4.735, 12.135], [8.072, 8.752, 7.843], [2.119, 0.059, 14.565], [9.006, 6.869, 10.642], [1.938, 3.24, 6.892], [6.893, 10.25, 9.91], [0.158, 8.714, 17.913], [7.909, 6.401, 9.48], [1.843, 8.073, 8.366], [3.144, 2.26, 6.413], [4.145, 5.16, 10.641], [1.388, 6.0, 6.367], [5.484, 1.73, 10.608], [4.971, 0.527, 5.66], [3.58, 0.389, 13.968], [1.742, 9.541, 5.468], [7.1, 5.277, 10.311], [8.966, 5.626, 8.362], [6.803, 7.628, 9.352], [8.83, 3.181, 12.157], [0.643, 9.047, 7.825], [0.4, 2.81, 6.588], [10.225, 1.685, 10.219], [2.182, 4.626, 6.129], [4.508, 9.5, 10.624], [9.576, 2.102, 13.104], [7.006, 9.18, 5.415], [5.868, 2.868, 6.104], [1.496, 6.551, 7.898], [10.315, 5.756, 6.069], [9.104, 6.391, 14.898], [4.158, 6.715, 10.098], [8.16, 8.385, 6.248], [5.676, 0.13, 10.964], [6.319, 9.206, 14.907], [10.125, 0.452, 6.197], [8.85, 5.644, 6.738], [1.007, 2.587, 10.652], [0.329, 9.528, 6.287], [2.208, 8.346, 9.912], [4.987, 1.571, 8.164], [0.343, 5.048, 9.998], [0.65, 6.784, 12.087], [9.874, 1.693, 7.169], [10.206, 0.387, 11.172], [6.173, 10.45, 12.507], [2.157, 7.042, 5.39], [4.99, 5.157, 11.998], [3.6, 8.115, 10.764], [2.613, 4.686, 10.936], [6.218, 7.51, 12.389], [5.635, 9.435, 7.58], [4.702, 1.822, 6.571], [6.578, 3.609, 8.466], [3.113, 8.473, 7.442], [10.188, 5.887, 11.2], [9.059, 9.93, 13.324], [1.97, 3.516, 8.477], [1.54, 3.961, 9.973], [10.328, 1.296, 8.654], [8.047, 4.34, 6.274], [5.444, 2.708, 9.268], [7.188, 3.207, 6.996], [5.518, 9.542, 5.966], [3.515, 2.142, 21.659], [10.515, 0.672, 23.052], [1.759, 7.393, 18.335], [7.011, 2.142, 21.663], [5.26, 4.629, 23.428], [5.266, 7.07, 23.479], [5.283, 8.768, 19.829], [5.267, 9.879, 23.425], [5.146, 0.763, 19.262], [7.046, 8.533, 17.923], [4.937, 6.624, 16.138], [3.574, 10.037, 19.385], [6.14, 5.378, 14.176], [0.025, 4.831, 19.34], [10.512, 4.67, 21.472], [10.509, 7.393, 21.666], [0.02, 9.921, 21.467], [8.805, 0.758, 19.75], [1.768, 9.876, 23.423], [5.418, 0.444, 14.685], [3.512, 4.67, 21.473], [3.422, 4.554, 19.344], [10.513, 2.144, 21.665], [6.964, 4.715, 19.36], [8.819, 8.777, 19.762], [3.513, 7.391, 21.669], [8.761, 4.629, 23.427], [8.569, 5.972, 19.136], [7.017, 7.389, 21.66], [1.624, 2.173, 17.38], [8.948, 7.595, 17.999], [0.17, 6.175, 17.723], [1.767, 1.818, 23.475], [3.516, 0.672, 23.05], [3.65, 4.959, 15.949], [8.759, 7.074, 23.486], [7.184, 0.945, 17.82], [1.877, 0.926, 15.921], [8.788, 3.514, 19.844], [3.519, 9.916, 21.468], [7.013, 5.923, 23.056], [8.761, 3.259, 21.954], [5.291, 3.521, 19.804], [1.768, 8.793, 19.874], [7.168, 3.545, 17.68], [10.347, 1.005, 17.735], [7.012, 0.674, 23.054], [8.763, 8.509, 21.951], [4.73, 0.727, 16.521], [1.761, 4.626, 23.427], [8.767, 9.882, 23.419], [5.441, 5.952, 18.967], [5.41, 2.14, 17.65], [1.762, 8.507, 21.951], [1.927, 8.942, 14.767], [1.993, 0.724, 18.98], [10.385, 3.525, 17.724], [5.261, 1.822, 23.482], [5.262, 3.262, 21.954], [5.266, 8.507, 21.952], [1.757, 7.068, 23.481], [7.014, 9.919, 21.47], [10.508, 5.922, 23.057], [7.004, 10.059, 19.331], [3.046, 5.958, 14.324], [1.764, 3.26, 21.952], [3.51, 5.921, 23.059], [1.712, 6.054, 19.794], [8.761, 1.822, 23.481], [7.014, 4.667, 21.472], [0.105, 10.197, 19.305], [1.662, 3.527, 19.766], [3.304, 7.813, 12.344], [3.498, 2.978, 18.036], [5.234, 7.556, 17.758], [5.117, 3.632, 16.06], [1.936, 3.838, 16.082], [7.071, 5.636, 12.263], [8.562, 7.334, 16.079], [0.241, 6.372, 14.87], [7.377, 8.819, 13.344], [8.892, 2.577, 10.638], [6.948, 3.832, 15.027], [8.431, 6.908, 13.525], [1.718, 7.293, 13.667], [3.446, 8.583, 17.909], [7.416, 3.562, 12.855], [4.686, 6.618, 13.375], [6.762, 1.875, 14.924], [8.81, 4.81, 15.321], [8.771, 2.123, 18.273], [0.231, 4.773, 16.158], [1.024, 0.464, 13.449], [3.065, 5.806, 17.722]]}, "run_times": ["melt and quench of 2 cells with the learned potential PET-MAD, 64 runs (166 atoms): 2,265 to 5,915 s each on 4 vCPUs (AMD EPYC, Intel Xeon).", "r²SCAN relaxation, 128 runs (166 atoms): 116 to 1,186 s each on 16 vCPUs (AMD EPYC, Intel Xeon).", "HSE06 single point, 4 runs (166 atoms): 663 to 795 s each on 16 vCPUs (AMD EPYC, Intel Xeon)."]}